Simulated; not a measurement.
{"guest": "As", "face": "NiSi(010)", "about": "As in place of Ni, from the face inwards. That bears on whether it gathers at the face of a growing film of NiSi, or is buried in it. The face was cut from the crystal with a = 5.16, b = 3.36, c = 5.60 Å, with Ni and Si outermost.", "method": "Plane-wave PAW DFT in VASP 6.6.1, with its usual datasets at 450 eV. rev-vdW-DF2 made the structures, from the proposals of the learned potential PET-MAD. RPBE, BEEF-vdW and r²SCAN+rVV10 are single points on those, with all lengths scaled to each one's own lattice. The face is an ideal one, in a small cell with no other defect, and energies are electronic unless they say otherwise. The slab is Ni28Si28, 10.0 Å thick with its lowest 16 atoms held, in a cell of 0.58 nm² by 23.6 Å. Its k-mesh is 3×3 for structures and 5×5 for energies, which are extrapolated from a Gaussian smearing of 0.2 eV, and have a dipole correction. The slab's runs have no spin, and each state was tested for a magnet from one start in rev-vdW-DF2. Against rev-vdW-DF2's, lengths are +1.0% in RPBE, +0.5% in BEEF-vdW, -0.8% in r²SCAN+rVV10. The guest is counted from AsH3 less 3/2 H2, in the gas, and the atom that it replaces from ferromagnetic solid Ni, which needn't be in equilibrium with this compound.", "search": "One Ni atom was replaced in each of 4 of its planes. At each site, PET-MAD relaxed 32 starts up to 1.5 Å off the site, and DFT the lowest one or two that stayed within 2.4 Å of it and left the other atoms on theirs. Any structure in which whole planes of the film had slid was set aside, even if lower, since these values are for the unfaulted film. The guest may be lower between the atoms, on top of the face, or where a neighbour has filled the site, none of which is sought here, and nor is any barrier.", "known_errors": ["Our check against measurements, mostly quoted ones, had only lone atoms in pure metals, with no halogen and only two on a lattice site. It added the interstitials' zero-point energies. For the deepest H's energy against the enthalpy of solution in the bulk, in 14 cases (H), rev-vdW-DF2 was off by a mean 0.11 eV (24% of their mean size), and by 21% in the changes between them, which met our mark. The first figure is 42% in RPBE, 52% in BEEF-vdW and 23% in r²SCAN+rVV10. For the face's state against the deepest, beside the enthalpy of segregation, in 15 cases (C, S, Si and H), rev-vdW-DF2 was off by a mean 0.29 eV (23% of their mean size), and by 56% in the changes between them, which missed our mark. The first figure is 25% in RPBE, 25% in BEEF-vdW and 30% in r²SCAN+rVV10. Those on a lattice site were off by 0.70 eV (50%) and 0.75 eV (79%), against measurements that we had marked beforehand as weak.", "In random samples, the differences between a case's states and tops moved by a mean 0.01 eV (1% of their mean size) and at most 0.10 eV, in 174 cases, with two more k-points each way in rev-vdW-DF2. Lone atoms' formation energies then moved by a mean 0.01 eV (1% of their mean size) and at most 0.14 eV, in 171 cases. The Bader charges' grid wasn't tested.", "Our DFT code, a second code with its own datasets, differed on the energies between states and tops by a mean 0.02 eV (1% of their mean size) and at most 0.14 eV, in 122 cases, and in r²SCAN+rVV10 by a mean 0.02 eV (1% of their mean size) and at most 0.15 eV, in 122 cases. It didn't repeat the formation energies.", "On lattice sites, a larger slab moved those differences in rev-vdW-DF2 by a mean 0.11 eV (13% of their mean size) and at most 0.53 eV, in 18 cases, and the formation energies by a mean 0.09 eV (5% of their mean size) and at most 0.59 eV, in 20 cases.", "Between the atoms, a larger slab moved those differences in rev-vdW-DF2 by a mean 0.08 eV (4% of their mean size) and at most 0.37 eV, in 9 cases, and the formation energies by a mean 0.05 eV (4% of their mean size) and at most 0.20 eV, in 9 cases.", "With three times the starts, on the same potential, 1 of 119 states and 1 of 15 tops were new or over 0.05 eV lower."], "sites": [{"site_under_the_outermost_atoms_Å": 0.1, "the_guest_lies": "beside or over the vacancy, rather than in it", "formation_energy_eV": {"rev-vdW-DF2": -0.58, "RPBE": -0.09, "BEEF-vdW": -0.45, "r²SCAN+rVV10": -0.51, "range": "0.49 eV, 120% of their mean size", "signs": "agree"}, "energy_over_that_at_5.0_Å_eV": {"rev-vdW-DF2": -3.26, "RPBE": -3.14, "BEEF-vdW": -3.2, "r²SCAN+rVV10": -3.67, "range": "0.53 eV, 16% of their mean size", "signs": "agree"}, "in_rev-vdW-DF2": {"move_off_the_site_Å": 1.27, "height_over_the_clean_face's_outermost_atoms_Å": 0.77, "nearest_neighbours_Å": {"Si": [2.43, 2.57], "Ni": [2.44, 2.64]}, "bader_charge_e": -0.33, "largest_move_of_a_film_atom_Å": 1.0, "it_and_its_neighbours_Å": "As 0.00 0.00 0.77; Si 0.93 -2.18 0.24; Ni -1.66 -1.53 -0.14; Si 0.97 0.42 -1.56; Ni 1.48 2.02 -0.06"}}, {"site_under_the_outermost_atoms_Å": 1.6, "outcome": "No minimum was found with the guest on that site. DFT's starts ended 1 with the guest over 2.4 Å from the site and 1 with one of the film's atoms moved by over 1.5 Å."}, {"site_under_the_outermost_atoms_Å": 3.3, "the_guest_lies": "in the site", "formation_energy_eV": {"rev-vdW-DF2": 2.54, "RPBE": 2.92, "BEEF-vdW": 2.63, "r²SCAN+rVV10": 3.0, "range": "0.46 eV, 17% of their mean size", "signs": "agree"}, "energy_over_that_at_5.0_Å_eV": {"rev-vdW-DF2": -0.14, "RPBE": -0.13, "BEEF-vdW": -0.12, "r²SCAN+rVV10": -0.16, "range": "0.04 eV, 29% of their mean size", "signs": "agree"}, "in_rev-vdW-DF2": {"move_off_the_site_Å": 0.25, "height_over_the_clean_face's_outermost_atoms_Å": -3.18, "nearest_neighbours_Å": {"Si": [2.43, 2.46, 2.5, 2.6, 2.65, 2.66], "Ni": [2.58, 2.63]}, "bader_charge_e": -0.53, "largest_move_of_a_film_atom_Å": 0.39, "it_and_its_neighbours_Å": "As 0.00 0.00 -3.18; Si -0.26 1.49 -5.08; Si -0.27 1.53 -1.28; Si 2.50 -0.04 -3.20; Ni 1.36 2.20 -3.23; Si -2.48 0.78 -3.21; Ni -2.12 -1.56 -3.23; Si -0.56 -1.82 -5.03; Si -0.55 -1.82 -1.33"}}, {"site_under_the_outermost_atoms_Å": 5.0, "the_guest_lies": "in the site", "formation_energy_eV": {"rev-vdW-DF2": 2.68, "RPBE": 3.05, "BEEF-vdW": 2.75, "r²SCAN+rVV10": 3.16, "range": "0.48 eV, 16% of their mean size", "signs": "agree"}, "in_rev-vdW-DF2": {"move_off_the_site_Å": 0.21, "height_over_the_clean_face's_outermost_atoms_Å": -4.88, "nearest_neighbours_Å": {"Si": [2.44, 2.45, 2.49, 2.61, 2.65, 2.65], "Ni": [2.58, 2.66, 2.88, 2.9]}, "bader_charge_e": -0.51, "largest_move_of_a_film_atom_Å": 0.37, "it_and_its_neighbours_Å": "As 0.00 0.00 -4.88; Si 0.30 -1.52 -2.99; Si 0.29 -1.52 -6.77; Si -2.49 -0.03 -4.88; Ni -1.34 -2.21 -4.89; Si 2.48 -0.80 -4.88; Si 0.60 1.80 -6.72; Si 0.62 1.81 -3.04; Ni 2.16 1.55 -4.88; Ni -1.70 1.55 -3.15; Ni -1.72 1.55 -6.62"}}], "run_times": ["rev-vdW-DF2 single points on a crystal at several volumes in VASP, 2 runs (1 to 8 atoms): 356 to 1,259 s each on 16 vCPUs (AMD EPYC).", "RPBE single points on a crystal at several volumes in VASP, 2 runs (1 to 8 atoms): 41 to 200 s each on 16 vCPUs (AMD EPYC).", "BEEF-vdW single points on a crystal at several volumes in VASP, 2 runs (1 to 8 atoms): 380 to 592 s each on 16 vCPUs (AMD EPYC).", "r²SCAN+rVV10 single points on a crystal at several volumes in VASP, 2 runs (1 to 8 atoms): 106 to 719 s each on 16 vCPUs (AMD EPYC).", "a search with the learned potential PET-MAD, 5 runs (56 atoms): 45 to 84 s each on 16 vCPUs (AMD EPYC).", "rev-vdW-DF2 relaxation of a slab in VASP, with the learned potential PET-MAD choosing the steps, 9 runs (56 atoms): 355 to 1,871 s each on 16 vCPUs (AMD EPYC, Intel Xeon).", "rev-vdW-DF2 single point on a slab in VASP, with Bader's charges by critic2, 5 runs (56 atoms): 396 to 1,040 s each on 16 vCPUs (AMD EPYC, Intel Xeon).", "RPBE, BEEF-vdW and r²SCAN+rVV10 single points on a slab in VASP, 4 runs (56 atoms): 1,926 to 2,914 s each on 16 vCPUs (AMD EPYC, Intel Xeon).", "rev-vdW-DF2 test for spin in VASP, 4 runs (56 atoms): 783 to 2,918 s each on 16 vCPUs (AMD EPYC, Intel Xeon).", "rev-vdW-DF2 relaxation of a molecule, and its single points in four functionals, in VASP, 2 runs (2 to 4 atoms): 132 to 254 s each on 16 vCPUs (AMD EPYC)."]}